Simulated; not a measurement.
{"formula": "Sr2RuGaN", "space_group": "P4/mmm", "property": "electric field gradients and quadrupole couplings", "method": {"name": "r²SCAN", "program": "dft", "known_error": "In our tests on 74 crystals, 83 quadrupole couplings of various elements lay typically 10% from the measured ones, and within 25% four times in five, though small ones can be far off."}, "notes": ["The gradients are for atoms at rest. Vzz is the tensor's principal value of largest size. A coupling is the size of eQVzz/h, for the isotope's tabulated quadrupole moment Q (Stone, IAEA, INDC(NDS)-0833, 2021)."], "caution": "Some of these results are doubtful; see the notes after them.", "structure": {"cell": {"a": 5.371, "c": 3.805}, "sites": [["Sr", "2e", 0, 0.5, 0.5], ["Ru", "1a", 0, 0, 0], ["Ga", "1c", 0.5, 0.5, 0], ["N", "1b", 0, 0, 0.5]], "relaxed_in": "r²SCAN", "starting_structure": "a calculated one from the Alexandria database"}, "values": {"sites": {"Sr": {"Vzz_1e21_V_per_m2": -8.8, "asymmetry": 0.49, "isotope": "87Sr", "quadrupole_coupling_size_MHz": 64.9, "highest_NQR_line_MHz": 10.6}, "Ru": {"Vzz_1e21_V_per_m2": -18.2, "asymmetry": 0.0, "isotope": "101Ru", "quadrupole_coupling_size_MHz": 203, "highest_NQR_line_MHz": 60.9}, "Ga": {"Vzz_1e21_V_per_m2": -3.95, "asymmetry": 0.0, "Vzz_axis": "along c", "isotope": "69Ga", "quadrupole_coupling_size_MHz": 16.3, "highest_NQR_line_MHz": 8.17}, "N": {"Vzz_1e21_V_per_m2": -5.25, "asymmetry": 0.0, "isotope": "14N", "quadrupole_coupling_size_MHz": 2.6, "highest_NQR_line_MHz": 1.95}}}, "ground_state": {"method": "r²SCAN", "program": "dft", "energy_above_hull_meV_per_atom": 118, "magnetic_order": "none"}, "notes_on_the_results": {"notes": ["By Löwdin's projections, Ga's p orbital along the axis of Vzz holds 0.70 electrons, and the two across it 0.64 each on average. These counts move charge from anions to cations, so they compare only between sites with like neighbours, and to about 0.03 electron. In our tests an imbalance of under 0.2 electron followed the gradient poorly.", "At Sr, Ru and N, a coarser mesh of k-points may change the gradient by up to a quarter, or by 0.04 × 10²¹ V/m² where it is small."]}, "run_times": {"this_property": ["r²SCAN single point with electric field gradients, 2 runs (5 atoms): 28 s (1,764 k-points) and 43 s (3,564 k-points) on 4 vCPUs (Intel Xeon).", "r²SCAN single point (5 atoms, 784 k-points): 19 s on 4 vCPUs (Intel Xeon).", "Together these used 6.0 vCPU-minutes."]}}